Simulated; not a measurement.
{"formula": "Ag2GeS3", "space_group": "Cmc2_1", "property": "the band gap in LAK, TASK, mTASK or HLE17, semilocal stand-ins for a hybrid", "method": {"name": "a meta-GGA made for gaps, starting from the crystal as relaxed in r²SCAN", "program": "VASP 6.6.1", "settings": {"functional": "LAK"}, "run_in": "LAK", "in_general": "Each meta-GGA is self-consistent on the ground state's structure and magnetic order, without spin–orbit coupling. Against measured gaps, our mean signed errors for s–p semiconductors and for insulators over 4.5 eV were: TASK +0.1 and −0.5 eV, mTASK +0.4 and +0.5, LAK −0.2 and −2.4, HLE17 −0.3 and −1.7, and r²SCAN −0.6 and −2.5. All were low for oxides with empty d shells, and TASK averaged −0.7 in oxides and fluorides. VASP gives the levels, and our own scripts find the band edges. Any check in GPAW calls Libxc through a wrapper of our own for LAK and HLE17, and makes some of its PAW files afresh."}, "structure": {"cell": {"a": 11.814, "b": 7.04, "c": 6.451}, "sites": [["Ag", "8b", 0.1549, 0.1475, 0], ["Ge", "4a", 0, 0.3407, 0.4713], ["S", "4a", 0, 0.3592, 0.8348], ["S", "8b", 0.1565, 0.1956, 0.3889]], "relaxed_in": "r²SCAN", "starting_structure": "a calculated one from the Materials Project"}, "values": {"band_gap_in_LAK_in_eV": 1.28, "excess_of_the_least_direct_gap_over_the_band_gap_in_LAK_in_eV": 0.18}, "notes_on_the_results": {"notes": ["Band gap in LAK, by VASP, on the structure that r²SCAN gave: 1.28 eV, indirect, from a point near k = (1, 0.22, 0.04) to Γ. The least direct gap is 1.46 eV, at Γ. Here k is in the reciprocal axes of the conventional cell.", "Band gap in r²SCAN itself, by our DFT code in the ground state: 0.94 eV, indirect, from a point near k = (1, 0.22, 0) to Γ."]}, "run_times": {"this_calculation": ["VASP, LAK ground state and band-edge search (12 atoms, 72 k-points): 9.4 min on 16 vCPUs (AMD EPYC)."]}}